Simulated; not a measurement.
{"formula": "Cs2CoPd3F12", "space_group": "P-1", "property": "Bader charges", "method": {"name": "r²SCAN+U (U = 2.3 eV on Co), with Bader's analysis of the density", "program": "our DFT code", "known_error": "In our tests on over 100 crystals, our DFT code's and VASP's mean charges of an element differed by 0.01 e in the median, and by about 0.3 e at most, in perchlorates, where our DFT code's match a calculation with all the electrons."}, "notes": ["Sites are numbered by element in the order of the structure's list, and are given only where an element's atoms differ by 0.05 e or more.", "A Bader charge is not an oxidation state: in a salt it's usually smaller, and in an alloy it also counts how the atoms share the space.", "Our own script averages the atoms' charges, and gives any maximum of the density on a bond between two like atoms of a non-metal or metalloid to those atoms.", "The remaining notes are on the crystal's structure and ground state.", "The crystal's structure is within 0.1 Å of space group C2/m.", "r²SCAN+U can choose the wrong magnetic order, or give one to a crystal that really has none.", "With a U, an order of the d orbitals can distort a crystal far more than it really does."], "caution": "The crystal's structure or ground state is in some doubt; see the notes after the results.", "values": {"mean_charges_e": {"Cs": 0.95, "Co": 1.61, "Pd": 1.51, "F": -0.67}, "charges_of_unlike_sites_e": {"Pd1": 1.36, "Pd2": 1.59, "Pd3": 1.59, "F1": -0.74, "F2": -0.67, "F3": -0.67, "F4": -0.64, "F5": -0.68, "F6": -0.63}, "mean_basin_volumes_Å3": {"Cs": 39.4, "Co": 8.9, "Pd": 13.2, "F": 14.8}}, "structure": {"cell": {"a": 7.335, "b": 7.494, "c": 7.534, "alpha": 63.75, "beta": 60.94, "gamma": 60.84}, "sites": [["Cs", "2i", 0.1074, 0.6267, 0.6264], ["Co", "1a", 0, 0, 0], ["Pd", "1d", 0.5, 0, 0], ["Pd", "1e", 0.5, 0.5, 0], ["Pd", "1f", 0.5, 0, 0.5], ["F", "2i", 0.1526, 0.0865, 0.0833], ["F", "2i", 0.1866, 0.6888, 0.0769], ["F", "2i", 0.1902, 0.0734, 0.6889], ["F", "2i", 0.4084, 0.9288, 0.338], ["F", "2i", 0.4116, 0.3248, 0.3245], ["F", "2i", 0.4123, 0.3395, 0.9242]], "relaxed_in": "r²SCAN+U (U = 2.3 eV on Co)", "starting_structure": "a calculated one from the Alexandria database"}, "ground_state": {"method": "r²SCAN+U", "program": "our DFT code", "energy_above_hull_meV_per_atom": 20, "magnetic_order": "ferrimagnetic"}, "notes_on_the_results": {"notes": ["The remaining notes are on the crystal's structure and ground state.", "The crystal's relaxation began in space group R-3m with 18 atoms in the primitive cell, and didn't keep that symmetry.", "The crystal has moments on Pd, which has no U, and in our tests on such compounds the gap in r²SCAN+U was typically a third of HSE06's."]}, "run_times": {"this_property": ["Our DFT code, r²SCAN+U single point with Bader charges (18 atoms, 144 k-points, spin-polarised): 66 s on 16 vCPUs (Intel Xeon)."]}}